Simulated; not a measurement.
{"formula": "C14H13N3O7", "space_group": "P-1", "property": "orbital make-up of the electronic states", "method": {"name": "r²SCAN+rVV10, with Löwdin's projections of the states", "program": "our DFT code", "known_error": "In our tests on 61 crystals, our DFT code and VASP agreed within 0.05 eV on a centre and 1 point on a share nine times in ten, but another choice of orbitals often changes a share by 10 to 60% of itself, and typically moves a centre by 0.1 eV, or by 0.3 for an early metal's d and 0.7 for a metal's p."}, "notes": ["Our DFT code projects the states on free atoms' orbitals, made orthogonal by Löwdin's method, and our own script averages over energy, so counts and shares are approximate.", "A shell's centre is the mean energy of the middle 80% of its filled states, over all its element's atoms, and its marks are the means around their 10% and 90% points. Its count includes its share of the bonds, so a formally empty shell has one too.", "What a shell has below the lowest energy that is counted, as in the 2s bands of N, O and F, is left out, so its count can be short.", "Energies are from the valence-band top, and states are counted down to −12 eV. A shell may have gaps between its marks, so its centre is a mean and needn't be a level. Weight in a distant band can pull a mark far out, and the centre too.", "The shares of the highest filled and the lowest empty state are means over any states that are degenerate with them. Those within 0.3 eV can differ, since a flatter band nearby can outweigh that state.", "The rest of the states lies in shells that aren't named, such as most elements' outer s, or in no orbital, as between the atoms.", "The remaining notes are on the crystal's structure and ground state.", "In a crystal of molecules, the gap in r²SCAN+rVV10 was typically 35 to 45% narrower than by G₀W₀ in our tests."], "structure": {"cell": {"a": 6.801, "b": 10.567, "c": 11.16, "alpha": 110.12, "beta": 104.66, "gamma": 103.85}, "sites": [["C", "2i", 0.0119, 0.1929, 0.1843], ["C", "2i", 0.0034, 0.5988, 0.3836], ["C", "2i", 0.038, 0.8899, 0.7406], ["C", "2i", 0.0643, 0.648, 0.198], ["C", "2i", 0.0986, 0.8581, 0.9552], ["C", "2i", 0.1447, 0.4477, 0.8898], ["C", "2i", 0.1395, 0.6722, 0.3354], ["C", "2i", 0.2057, 0.4975, 0.7044], ["C", "2i", 0.2112, 0.0304, 0.8223], ["C", "2i", 0.2593, 0.9939, 0.0268], ["C", "2i", 0.28, 0.52, 0.8409], ["C", "2i", 0.2841, 0.1232, 0.7556], ["C", "2i", 0.3153, 0.0803, 0.9609], ["C", "2i", 0.3687, 0.7699, 0.4289], ["H", "2i", 0.0662, 0.9712, 0.5922], ["H", "2i", 0.0558, 0.7927, 0.0074], ["H", "2i", 0.0609, 0.6179, 0.4905], ["H", "2i", 0.1726, 0.7037, 0.1608], ["H", "2i", 0.203, 0.4658, 0.9962], ["H", "2i", 0.3108, 0.5546, 0.6664], ["H", "2i", 0.3252, 0.2542, 0.5186], ["H", "2i", 0.3887, 0.8031, 0.5364], ["H", "2i", 0.4444, 0.5916, 0.9095], ["H", "2i", 0.4206, 0.8654, 0.4109], ["H", "2i", 0.4426, 0.1858, 0.0188], ["H", "2i", 0.4585, 0.314, 0.6874], ["H", "2i", 0.4626, 0.59, 0.3958], ["O", "2i", 0.059, 0.1512, 0.3861], ["O", "2i", 0.1837, 0.0688, 0.6213], ["O", "2i", 0.242, 0.3855, 0.1767], ["O", "2i", 0.2796, 0.3897, 0.3761], ["O", "2i", 0.3198, 0.9728, 0.2301], ["O", "2i", 0.4305, 0.2415, 0.8193], ["O", "2i", 0.4943, 0.8269, 0.7661], ["N", "2i", 0.1874, 0.3308, 0.2499], ["N", "2i", 0.368, 0.0495, 0.1726], ["N", "2i", 0.477, 0.3077, 0.5966]], "relaxed_in": "r²SCAN+rVV10", "starting_structure": "a measured one from the Crystallography Open Database"}, "values": {"filled_shells": {"C 2p": {"electrons_per_atom": 2.7, "centre_eV": -4.57, "lower_mark_eV": -9.1, "upper_mark_eV": -0.6}, "H 1s": {"electrons_per_atom": 0.6, "centre_eV": -5.81, "lower_mark_eV": -9.8, "upper_mark_eV": -2.5}, "O 2p": {"electrons_per_atom": 4.5, "centre_eV": -3.55, "lower_mark_eV": -8.4, "upper_mark_eV": -1.0}, "N 2p": {"electrons_per_atom": 2.6, "centre_eV": -7.56, "lower_mark_eV": -8.9, "upper_mark_eV": -4.9}}, "shares_within_0.3_eV_of_the_valence_band_top_percent": {"C 2p": 84, "O 2p": 14, "N 2p": 1, "H 1s": 1, "the rest": 1}, "shares_within_0.3_eV_of_the_conduction_band_bottom_percent": {"O 2p": 43, "C 2p": 29, "N 2p": 25, "the rest": 3}, "shares_of_the_highest_filled_state_percent": {"C 2p": 70, "O 2p": 27, "N 2p": 1, "H 1s": 1, "the rest": 1}, "shares_of_the_lowest_empty_state_percent": {"O 2p": 42, "C 2p": 31, "N 2p": 24, "the rest": 3}}, "ground_state": {"method": "r²SCAN+rVV10", "program": "our DFT code", "energy_above_hull_meV_per_atom": 366, "magnetic_order": "none"}, "notes_on_the_results": {"notes": ["The remaining notes are on the crystal's structure and ground state.", "Its volume ends 8% smaller than in the measured structure from which it began. The calculation leaves out thermal and zero-point expansion."]}, "run_times": {"this_property": ["Our DFT code, r²SCAN+rVV10 single point with density of states (74 atoms, 36 k-points, 324-point k-mesh for the density of states): 4.2 min on 16 vCPUs (Intel Xeon)."]}}